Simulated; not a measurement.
{"material": "perovskite CdTiO₃, stress-free", "wanted": "its permittivity, soft modes and gap, as a capacitor's dielectric", "series": ["perovskite ATiO₃, stress-free: A changes", "perovskite CdMO₃, stress-free: M changes"], "method": "Plane-wave PAW DFT in VASP 6.6.1 (a patched build, r10), at 0 K and without spin, in a neutral periodic cell, Cd₄Ti₄O₁₂. It has a cutoff of 600 eV, mostly the GW potentials, a correction for Pulay stress, and 16 k-points, moved a quarter of a step off Γ. The learned potential PET-MAD searched for distortions from 34 shaken starts, and PBEsol relaxed its lowest 2 minima and went on from the lowest. Each functional relaxed the atoms and the lattice itself, and went on downhill wherever a vibration at Γ was unstable, alone or with a strain, whose stiffness was taken from the learned potential. So only distortions with this cell's period were tried. PBEsol then relaxed the cell again from forms in which some or all of its oppositely polarised chains of octahedra were made parallel. None ended in another form of this phase that was clearly lower. Force constants are by central differences: along all 57 directions in PBEsol, and along the soft and polar ones (11 in r²SCAN+rVV10 and 13 in the LDA) in the others, with PBEsol's between the rest. Optical permittivities and Born charges are by perturbation theory, which VASP doesn't have for meta-GGAs. So each permittivity that is labelled r²SCAN+rVV10 has that functional's structure and forces, but PBEsol's optical part and Born charges on that structure. For fields of 1 MV/cm, the atoms are relaxed at fixed strain under the field's forces on their zero-field Born charges, with the symmetry that the field leaves. Gaps are on a finer mesh through Γ. A hybrid's is for the r²SCAN+rVV10 structure, as PBEsol's gap there plus the hybrid's change from it on a coarse mesh. The dielectric-dependent hybrid is PBE0 with its share of exact exchange set to 1 over PBEsol's mean optical permittivity there.", "definitions": "Permittivities are relative and at fixed strain, for one domain with classical ions at 0 K, and have no part from moving walls, hopping defects or carriers. a, b and c are the conventional axes of the ideal perovskite structure, as this cell deforms them. Where it shears them, values along a, b and c are along the three perpendicular directions that lie nearest to them. A mean is a third of the trace. A numerical range is for every force constant being 0.1 eV/Å² stiffer or softer, and a permittivity is given as over a value where a direction that carries a dipole is too flat to resolve. The permittivity between two fields is the change in electric displacement over the change in field, each applied to the relaxed cell. An axis's soft mode is the lowest transverse vibration that gives at least a tenth of the ions' permittivity along it, or else the one that gives most. Where several give about a tenth, a slight change in the forces can change which that is. A negative frequency is an imaginary one. A polar distortion is one that allows a polarisation which the ions on their ideal sites wouldn't, and may be only a dopant's off-centring. Shifts are from the nearest ideal sites, less the anions' mean shift. Their polarisation has no part from the electrons, and includes that of the atoms that move around a dopant or vacancy, which isn't ferroelectricity. Space groups hold within 0.012 Å, and coordinations are Hoppe's effective ones. A cell's framework is the bonds of the cations on Ti's sites, up to 1.3 times each one's mean length. The cell counts as its phase while it keeps most of the ideal framework's bonds, gains few others, and keeps roughly its shape, so it may be tilted, distorted, or rebuilt around a dopant.", "known_errors": ["Against measurements, where the first method is judged by marks that were set beforehand. In these checks alone, a cell with any polar distortion counts as having a 1/ε of 0, since none of the measured crystals is ferroelectric.", "1/ε of titanates and KTaO₃ at room temperature, in r²SCAN+rVV10, PBEsol and the LDA: 5 values are off by a mean 46%, 61% and 32%, or with signs −43%, −61% and −12% (mark 20%). That misses. Scored again afterwards, with each polar cell's own permittivity: 5 values are off by a mean 36%, 42% and 32%, or with signs −33%, −41% and −12%.", "1/ε of rutile, titanates and BaZrO₃ under 50 K, in r²SCAN+rVV10, PBEsol and the LDA: 6 values are off by a mean 32%, 49% and 31%, or with signs −27%, −49% and −2.7% (mark 20%). That misses.", "1/ε between undoped oxides or their axes, in r²SCAN+rVV10, PBEsol and the LDA: 20 changes are off by 23%, 24% and 26% of their mean size (mark 50%); the sign is right in 20, 20 and 20 of 20 (mark 80%). That passes. Scored again afterwards, with each polar cell's own permittivity: 20 changes are off by 24%, 26% and 26% of their mean size; the sign is right in 20, 19 and 20 of 20.", "Whether a crystal, alloy or strained film is ferroelectric when cold, in r²SCAN+rVV10, PBEsol and the LDA: it's right in 17, 15 and 17 of 19 (mark 80%). That passes.", "SrTiO₃'s permittivity between ±1 MV/cm at room temperature, from a fit that is probably extrapolated, and which of two directions in rutile a field lowers more, in r²SCAN+rVV10, PBEsol and the LDA: 1 value is off by 39%, 54% and 17%, or with signs 39%, 54% and 17% (mark 30%); the sign is right in 1, 1 and 1 of 1 (mark 100%). That misses.", "Undoped oxides' soft modes at room temperature, in r²SCAN+rVV10, PBEsol and the LDA: 11 values are off by a mean 17%, 27% and 15%, or with signs −14%, −27% and −9% (mark 15%). That misses.", "Undoped oxides' lattice constants at room temperature, in r²SCAN+rVV10, PBEsol and the LDA: 12 values are off by a mean 0.2%, 0.3% and 1.2%, or with signs −0.2%, −0.3% and −1.2% (mark 0.5%). That passes.", "Undoped oxides' optical permittivity, which for the first method is PBEsol's on its structure, in r²SCAN+rVV10, PBEsol and the LDA: 7 values are off by a mean 15%, 16% and 15%, or with signs 15%, 16% and 15% (mark 10%). That misses.", "Undoped oxides' gaps, mostly optical ones, in HSE06, the dielectric-dependent hybrid, r²SCAN+rVV10, PBEsol and the LDA: 18 values are off by a mean 8%, 6%, 29%, 42% and 40%, or with signs −2.6%, 3.0%, −29%, −42% and −40% (mark 10%); 11 changes are off by 38%, 20%, 38%, 48% and 43% of their mean size (mark 50%); the sign is right in 10, 11, 10, 9 and 10 of 11 (mark 80%). That passes.", "A ferroelectric cell's permittivity is that of one frozen domain. So a dopant or strain that makes it more polar can lower it here, and yet raise it at room temperature, by bringing the Curie point nearer. No such permittivity has a check against measurements.", "A finer k-mesh moved a soft mode's force constant by up to 0.1 eV/Å² in rutile, anatase and SrTiO₃, which is about 3% of a permittivity of 100, and 30% of one of 1,000. Equivalent axes can differ by as much. Four cases were repeated whole on finer meshes, which moved their gaps by under 1%.", "In the first 63 repeats in Quantum ESPRESSO, with other potentials, PBEsol's 1/ε differed by a median 3%. Soft crystals differed more: KTaO₃'s permittivity was about 330 here and 2,500 there, and BaO's 109 and 75.", "The learned potential slightly favours polar forms. Of the first 135 cells that were searched again from another seed, two ended lower, by 1 and 4 meV per formula unit. "], "doubts": ["Some of these results are doubtful; see the notes after them."], "static_permittivity_along_a_b_c": {"r²SCAN+rVV10": [194, 194, 112], "PBEsol": [128, 128, 77.9], "LDA": [176, 176, 134]}, "mean_static_permittivity": {"r²SCAN+rVV10": 167, "PBEsol": 111, "LDA": 162}, "principal_static_permittivities": {"r²SCAN+rVV10": [112, 162, 226], "PBEsol": [77.9, 125, 131], "LDA": [134, 143, 209]}, "optical_permittivity_along_a_b_c": {"PBEsol on the r²SCAN+rVV10 structure": [7.22, 7.22, 6.98], "PBEsol": [7.08, 7.08, 6.8], "LDA": [7.27, 7.27, 7.04]}, "along b (the most polarisable axis in PBEsol)": {"static_permittivity's_numerical_range": {"r²SCAN+rVV10": [181, 210], "PBEsol": [122, 135], "LDA": [165, 189]}, "permittivity_between_fields_of_±1_MV_per_cm": {"r²SCAN+rVV10": 242, "PBEsol": 240, "LDA": 222}, "polarisation_gained_in_each_field_uC_per_cm2": {"r²SCAN+rVV10": [21.38, 21.38], "PBEsol": [21.18, 21.18], "LDA": [19.54, 19.54]}, "energy_stored_in_each_field_J_per_cm3": {"r²SCAN+rVV10": [7.31, 7.31], "PBEsol": [10.83, 10.83], "LDA": [7.7, 7.7]}}, "soft_mode_along_a_b_c_per_cm": {"r²SCAN+rVV10": [77, 77, 103], "PBEsol": [83, 83, 102], "LDA": [78, 78, 92]}, "its_share_of_the_ions'_permittivity": {"r²SCAN+rVV10": [0.32, 0.32, 0.3], "PBEsol": [0.14, 0.14, 0.25], "LDA": [0.27, 0.27, 0.41]}, "the_cell's_lowest_and_highest_optical_vibration_per_cm": {"PBEsol": [83, 767]}, "gap_eV": {"r²SCAN+rVV10": 2.78, "PBEsol": 2.44, "LDA": 2.35, "HSE06": 3.96, "dielectric-dependent hybrid": 3.68}, "dielectric-dependent_hybrid's_share_of_exact_exchange": 0.14, "space_group": {"r²SCAN+rVV10": "Pna2_1, with a polar distortion", "PBEsol": "Pna2_1, with a polar distortion", "LDA": "Pna2_1, with a polar distortion"}, "a_b_c_A": {"r²SCAN+rVV10": [3.785, 3.785, 3.814], "PBEsol": [3.781, 3.781, 3.824], "LDA": [3.746, 3.746, 3.776]}, "angles_deg": {"r²SCAN+rVV10": [90.0, 90.0, 91.3], "PBEsol": [90.0, 90.0, 91.4], "LDA": [90.0, 90.0, 91.4]}, "volume_per_formula_unit_A3": {"r²SCAN+rVV10": 54.62, "PBEsol": 54.64, "LDA": 52.98}, "mean_polar_shift_of_Ti_along_a_b_c_A": {"r²SCAN+rVV10": [0.0, 0.0, 0.076], "PBEsol": [0.0, 0.0, 0.099], "LDA": [0.0, 0.0, 0.067]}, "polarisation_of_the_ions'_shifts_by_formal_charges_uC_per_cm2": {"r²SCAN+rVV10": 12.7, "PBEsol": 16.7, "LDA": 11.6}, "mean_angle_at_the_anions_that_join_octahedra_deg": {"r²SCAN+rVV10": 149.3, "PBEsol": 148.5, "LDA": 148.3}, "what_explains_them_in_r²SCAN+rVV10": {"by_element": {"Cd": {"mean_bond_A": 2.372, "shortest_bond_A": 2.242, "coordination": 6.6, "largest_shift_A": 0.23, "mean_PBEsol_born_charge_along_a_b_c_e": [2.59, 2.59, 2.63]}, "Ti": {"mean_bond_A": 1.957, "shortest_bond_A": 1.898, "coordination": 5.8, "largest_shift_A": 0.08, "mean_PBEsol_born_charge_along_a_b_c_e": [6.94, 6.94, 6.62]}, "O": {"largest_shift_A": 0.55, "mean_PBEsol_born_charge_along_a_b_c_e": [-3.18, -3.18, -3.08]}}, "framework's_bonds": {"ideal": 24, "lost": 0, "new": 0}, "valence_edge": {"over_the_mean_potential_at_the_oxygen_cores_eV": 122.31, "elements'_shares": {"O": 0.89, "Cd": 0.09}}, "conduction_edge": {"over_the_mean_potential_at_the_oxygen_cores_eV": 125.09, "elements'_shares": {"Ti": 0.95}}}, "second_code": {"method": "PBEsol in Quantum ESPRESSO 7.5, with PseudoDojo's norm-conserving potentials at 100 Ry, on VASP's PBEsol structure and k-points. It has its own optical permittivity, Born charges and forces, with the ions free only along VASP's responses to fields. A negative inverse means that this structure is unstable there.", "1000_over_each_principal_static_permittivity": {"VASP": [7.6, 8.0, 12.8], "Quantum ESPRESSO": [8.0, 8.5, 13.3]}, "mean_optical_permittivity": {"VASP": 6.99, "Quantum ESPRESSO": 6.89}, "its_pressure_less_VASP's_GPa": -0.3}, "wholly_in_r²SCAN+rVV10": {"method": "The same structure and force constants, with r²SCAN+rVV10's own optical permittivity and Born charges, from finite fields on a k-mesh of their own. In tests in PBEsol, such meshes made the optical permittivity 2 to 3% too low.", "static_permittivity_along_a_b_c": [183, 183, 107], "optical_permittivity_along_a_b_c": [6.27, 6.27, 6.08]}, "r²SCAN+rVV10_structure": {"cell_A": [[3.742, 3.742, 0.0], [3.827, -3.827, 0.0], [0.0, 0.0, -7.629]], "fractional_positions": {"Cd": "0.9903 0.9599 0.4951; 0.0097 0.0401 0.9951; 0.5097 0.4599 0.4951; 0.4903 0.5401 0.9951", "Ti": "0.0007 0.5059 0.7437; 0.9993 0.4941 0.2437; 0.4993 0.0059 0.7437; 0.5007 0.9941 0.2437", "O": "0.0922 0.5290 0.5037; 0.9078 0.4710 0.0037; 0.2965 0.2877 0.8018; 0.4078 0.0290 0.5037; 0.3021 0.3054 0.2056; 0.5922 0.9710 0.0037; 0.2035 0.7877 0.8018; 0.1979 0.8054 0.2056; 0.8021 0.1946 0.7056; 0.6979 0.6946 0.7056; 0.7965 0.2123 0.3018; 0.7035 0.7123 0.3018"}}, "notes_on_the_results": {"doubts": ["In r²SCAN+rVV10 and the LDA a field of 1 MV/cm seems to switch the cell to another polarisation or form, which may even lie slightly lower, so the permittivity between the fields includes that jump, and may not be reversible.", "In PBEsol a field of 1 MV/cm polarises it over 50% more than its static permittivity would, so it's probably driven into or near another form, and may not come back.", "In r²SCAN+rVV10, PBEsol and the LDA the cell is polar, so its permittivity may be a frozen ferroelectric's, and far from that at room temperature."]}, "run_times": ["a search with the learned potential PET-MAD, 4 runs (10 to 20 atoms): 29 to 137 s each on 16 vCPUs (AMD EPYC).", "PBEsol permittivity and Born charges by perturbation theory in Quantum ESPRESSO (20 atoms): 2,520 s on 16 vCPUs (AMD EPYC).", "PBEsol forces on displaced atoms in Quantum ESPRESSO, 3 runs (20 atoms): 346 to 396 s each on 16 vCPUs (Intel Xeon).", "a relaxation with the learned potential PET-MAD (20 atoms): 24 s on 8 vCPUs (Intel Xeon)."]}